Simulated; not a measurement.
{"film": "amorphous In–Ga oxide (In:Ga = 3:1)", "defect": "an oxygen vacancy", "method": "Plane-wave PAW DFT in VASP 6.6.1, with the potentials In_d, Ga_d_GW, Zn, O and H, at 450 eV, in a periodic amorphous cell of about 72 metal atoms, made self-consistent at the one k-point (¼, ¼, ¼). Each run begins with a rough one in PBEsol, which in a charged cell gives a BRMIX warning, as it starts from neutral atoms. Every run is a single point at a structure that r²SCAN relaxed in our DFT code, in a cell that a learned potential had quenched. A defect's structure is a minimum from a search about one site. It needn't be the lowest there, nor its charge the stable one. The cell has one defect for about 100 O, and a uniform background cancels any charge. Its O are matched to the perfect film's by the least movement, which also names any vacant site, and a distance from the defect is from the nearest of that site and its H. r²SCAN and LAK are meta-GGAs, and HSE06 is a screened hybrid. A shift is a core electron's binding energy, as XPS sees it, less its element's mean in the perfect cell. An initial-state shift has no hole, and is that of the depth of r²SCAN's 1s level, for the metals too. A shift with the hole comes from the cost in total energy of taking an electron from one atom's O 1s, In 3d, Ga 2p or Zn 2p shell and out of the cell, while the valence electrons relax, without spin, and the atoms and the other core electrons are held. That cost less the 1s level's depth is set against its mean over eight O, or two atoms of that metal, drawn at random from the perfect cell, and the difference is added to the initial-state shift. A defect's cell is aligned with the perfect one on the levels of the half of the atoms that lie furthest from the defect. The atoms described are any hydroxyl's O, the nearest metal to any H on metal and, where electrons are trapped, the nearby metal or pair of metals whose spheres gain most s electrons in r²SCAN. Beside an H, those must also match the metals that hold the electrons in our DFT code. If that leaves no O or no metal, the most changed one is added, which is that within 4 Å whose 1s level the defect moves most, up or down. In, Ga and Zn count as bonded to O within 2.65, 2.35 and 2.5 Å, and to H within 2.45, 2.2 and 2.25, and H to O within 1.3.", "film's_making": "The film is modelled by 8 cubic, periodic and stoichiometric cells of 180 atoms, with no surface and no hydrogen of their own. A learned potential cooled each from a melt, at 10 K/ps from 1,900 to 700 K, at no pressure. r²SCAN relaxed the cells to zero pressure, though a cube keeps a shear stress of about 1 GPa, and aged them: it put a vacancy (neutral, and +2) or a proton at each O, or a hydride beside each metal atom, relaxed, undid that and relaxed again, and kept any form that was over 0.04 eV lower with no O–O or metal–metal bond. A wider search can still find lower ones. A sputtered or ALD film isn't made so, and its structure may differ.", "known_errors": "An initial-state shift can have the wrong sign beside a defect: in our first 450 or so defects, r²SCAN's hole added 0.4 to 1.0 eV at a hydroxyl, and took 0.3 to 1.0 eV from a metal with trapped electrons, 0.2 ± 0.1 from a hydride's metal and 0.1 ± 0.2 from an O beside a vacancy. Beside a charged defect that was alone, with no free carriers, the shifts would be roughly 0.2 eV higher for each positive charge and lower for each negative one, which can be 100% of them, and that isn't added. The few drawn atoms leave the zero of the shifts with a hole unsure by about 0.04 eV, or 8% of a shift of 0.5 eV. In five defects' cells, a cutoff of 600 eV or four k-points moved r²SCAN's shifts by at most 0.01 eV, or 2% of their mean size. Between gases, such shifts were within about 5% of those of PySCF with all electrons, though each metal had only two or three gases. No larger cell was tried, and no second code has repeated a film.", "lab_check": "Against hydroxyls' measured O 1s shifts in eight crystalline hydroxides and oxyhydroxides, r²SCAN's were 14% (0.16 eV) off on average, mostly too small, which passes our bar of 25%. LAK's and HSE06's were 12% off. In amorphous InGaZnO₄, ZnGa₂O₄ and ZnAl₂O₄, seven separations of O 1s from a metal's line, less the same in that metal's own oxide, were 92% (0.23 eV) off in r²SCAN, which misses that bar, though the sources themselves scatter by 0.1 to 0.3 eV. The shifts of metal–metal bonds in GaSe and InSe had the right sign and were 33% too small, but are too few for a test. No shift at a vacancy or a hydride was checked.", "series": "XPS shifts: oxygen vacancies in amorphous In–Ga oxide (In:Ga = 3:1)", "cell": {"name": "cell 8, site 112", "atoms_with_no_defect": "In54 Ga18 O108", "side_Å": 13.25, "film's_density_g/cm³": 6.51}, "charge": "+2", "metals_about_the_vacant_site_in_the_perfect_film": "In3Ga", "atoms_within_4_Å_of_the_defect_or_described_below,_by_their_numbers_in_this_cell,_xyz_in_Å": "the vacant site: 0.00 0.00 0.00; In 48: 0.28 2.03 -0.54; O 136: -1.29 1.52 0.81; In 49: -1.27 -0.49 1.73; O 172: 1.92 -1.32 -0.24; O 126: -1.21 -2.00 0.23; O 95: 2.01 1.49 0.33; In 32: 0.25 -2.23 -1.22; O 114: 0.78 -0.51 2.43; Ga 61: 2.26 -0.27 1.28; O 168: -0.50 1.68 -2.38; O 140: -0.47 -1.37 -2.94; O 147: -3.31 -0.50 1.22; In 47: -3.37 1.28 -0.07; O 106: -3.23 -0.13 -1.60; In 15: -1.85 0.23 -3.12; O 117: 2.30 -0.25 -3.09; O 77: -1.36 0.62 3.58; In 39: -0.96 2.62 2.78; O 115: -1.37 -2.30 2.91", "about_this_form": ["A wider search in r²SCAN has since found a lower form at this site and charge."], "atoms": [{"line": "O 1s of atom 136", "is": "the most changed O within 4 Å", "neighbours_(and_how_many_O_each_metal_has)": "In at 2.14 Å (4 O), In at 2.21 Å (6 O), In at 2.27 Å (5 O), In at 2.27 Å (6 O)", "from_the_defect_Å": 2.16, "in_the_perfect_film": "Ga at 2.10 Å (5 O), In at 2.20 Å (5 O), In at 2.21 Å (5 O), In at 2.21 Å (6 O)", "moved_from_there_Å": 0.76, "initial-state_shift_in_r²SCAN_eV": 0.74, "of_which_the_change_from_the_perfect_film_eV": 0.58, "shift_with_the_hole_eV": {"r²SCAN": 0.57, "LAK": 0.6, "HSE06": 0.6}}, {"line": "In 3d of atom 48", "is": "the most changed metal within 4 Å", "neighbours": "O at 2.00, 2.04, 2.10 and 2.14 Å; nearest metal Ga at 3.25 Å", "from_the_defect_Å": 2.12, "in_the_perfect_film": "O at 2.04, 2.05, 2.12, 2.16 and 2.21 Å; nearest metal Ga at 3.04 Å", "moved_from_there_Å": 0.17, "initial-state_shift_in_r²SCAN_eV": 0.46, "of_which_the_change_from_the_perfect_film_eV": 0.72, "shift_with_the_hole_eV": {"r²SCAN": 0.46, "LAK": 0.43, "HSE06": 0.52}}], "other_atoms_within_4_Å": {"columns": "the atom (and its neighbours), its distance from the defect in Å, its initial-state shift in r²SCAN, and the change in that from the perfect film, in eV", "rows": ["In 49 (6 O) 2.20 -0.41 -0.11", "O 172 (In3Ga) 2.34 0.21 0.11", "O 126 (In4) 2.35 0.20 0.32", "O 95 (In2Ga) 2.52 0.10 0.34", "In 32 (6 O, was 7 O) 2.56 -0.14 -0.28", "O 114 (InGa2, was In2Ga2) 2.60 0.06 0.17", "Ga 61 (5 O) 2.61 -0.04 0.06", "O 168 (In3) 2.96 0.15 0.39", "O 140 (In3Ga) 3.28 0.35 -0.04", "O 147 (In4) 3.56 -0.03 0.16", "In 47 (5 O) 3.60 0.17 0.33", "O 106 (In2Ga) 3.60 0.07 0.29", "In 15 (6 O) 3.64 -0.17 0.12", "O 117 (In2Ga) 3.86 0.28 0.01", "O 77 (In2Ga2, was In2Ga) 3.87 0.03 0.25", "In 39 (6 O) 3.94 0.34 0.29", "O 115 (In3, was In3Ga) 3.95 -0.35 -0.46"]}, "initial-state_shifts_in_r²SCAN_of_the_cell's_107_O": {"mean_change_from_the_perfect_film_of_the_12_within_4_Å_eV": 0.18, "greatest_eV": {"here": 0.78, "at_the_same_sites_in_the_perfect_film": 0.66}, "number_over_+0.8_eV": {"here": 0, "at_the_same_sites_in_the_perfect_film": 0}}, "rough_addition_to_the_shifts_beside_the_defect_if_it_were_alone,_with_no_background_or_free_carriers,_as_a_point_charge_in_the_film's_calculated_static_permittivity_eV": 0.34, "mean_seconds_for_one_hole_on_16_vCPUs,_with_the_last_two_starting_from_r²SCAN's_orbitals": {"the start in PBEsol": 250, "r²SCAN": 373, "LAK": 496, "HSE06": 2472}, "run_times": ["r²SCAN ground state, with core levels and field gradients, in VASP, 2 runs (179 to 180 atoms): 496 to 668 s each on 16 vCPUs (AMD EPYC).", "single points with a core hole in r²SCAN, then LAK, then HSE06, in VASP, 2 runs (179 atoms): 3,077 to 4,107 s each on 16 vCPUs (AMD EPYC).", "LAK ground state, with core levels and field gradients, in VASP (179 atoms): 745 s on 16 vCPUs (Intel Xeon).", "HSE06 ground state, with core levels and field gradients, in VASP (179 atoms): 2,088 s on 16 vCPUs (Intel Xeon)."]}